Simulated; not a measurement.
{"formula": "MgZrZn", "space_group": "P4mm", "property": "vacancy", "of": {"defect": "Zn vacancy", "charge": 0}, "method": {"name": "r²SCAN supercell, relaxed in a fixed cell", "program": "dft", "known_error": "In 25 pure metals the vacancy's energy was 0.3 eV from the measured one on average and up to 1.1 eV off; no alloy or metallic compound was checked, and of magnetic compounds only two oxides, whose O vacancies were 0.3 and 0.9 eV too high."}, "notes": ["An element's sites are numbered in the order in which the structure lists them."], "caution": "The crystal's structure or ground state is in some doubt; see the notes after the results.", "values": {"formation_energy_with_its_atom_put_in_its_element_eV": null, "element_as": null, "change_of_net_moment_muB": null}, "structure": {"cell": {"a": 3.126, "c": 11.951}, "sites": [["Mg", "1a", 0, 0, 0], ["Mg", "1b", 0.5, 0.5, 0.1909], ["Zr", "1a", 0, 0, 0.3876], ["Zr", "1a", 0, 0, 0.7], ["Zn", "1b", 0.5, 0.5, 0.5402], ["Zn", "1b", 0.5, 0.5, 0.8555]], "relaxed_in": "r²SCAN", "starting_structure": "a calculated one from the Alexandria database"}, "ground_state": {"method": "r²SCAN", "program": "dft", "energy_above_hull_meV_per_atom": 43, "magnetic_order": "antiferromagnetic", "kind_of_order_is_decided_in_this_method": false}, "notes_on_the_results": {"notes": ["Its energy isn't settled. It changes the moments of atoms over 5.1 Å away by up to 0.3 μB, so the supercell has left the crystal's magnetic state. In a supercell of 108 atoms that repeats every 9.4 Å, the calculation gave 1.38 eV for the vacancy on Zn2, against hcp Zn (space group P6_3/mmc). The vacancy is set against the supercell relaxed without it, which lies 0.02 eV under the undistorted crystal. The cell's net moment changed by 0.46 μB. A lone vacancy's energy in this crystal may be very different, so nothing here counts as a value. A learned potential (PET-OMat) gave DFT its first guess.", "The remaining notes are on the crystal's structure and ground state.", "The magnetic order is undecided, since the lowest states are too close to rank with confidence. Only some starts reach its moments, and DFT often gives such a metal moments that the real one lacks, so this one's may not be real."]}, "run_times": {"this_property": ["The learned potential PET-OMat, relaxations of a supercell with a vacancy (107 atoms, 2 defect positions): 58 s on 16 vCPUs (AMD EPYC).", "r²SCAN relaxation in a fixed cell, 3 runs (8 k-points, spin-polarised): from 4.0 min (107 atoms, 6 steps) to 5.8 min (108 atoms, 4 steps) on 16 vCPUs, summing to 15 min.", "r²SCAN single point, 8 runs (spin-polarised): from 18 s (12 atoms, 648 k-points) to 34 min (108 atoms, 72 k-points) on 16 vCPUs, summing to 78 min.", "r²SCAN single point (12 atoms, 72 k-points, spin-polarised): 30 s on 4 vCPUs (Intel Xeon).", "Together these used 25 vCPU-hours.", "Its runs, timed or not, include those on the perfect crystal, but not any shared ones behind its element's energy."]}}